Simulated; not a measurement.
{"formula": "Hg2CdTe3", "space_group": "Cc", "property": "point defect", "of": {"defect": "Hg vacancy", "site": ["Hg", "4a", 0, 0.0832, 0]}, "method": {"name": "HSE06 supercell at one k-point, with the atoms held where r²SCAN+rVV10 left them after a search in PBEsol, and corrected for its size", "program": "VASP 6.6.1, with our DFT code for the band gap and the permittivities, and pydefect 0.10.1 for the correction", "known_error": "This sort of defect wasn't checked systematically, but donors' levels deeper than 0.1 eV were 0.3 eV from measured ones on average, and anion vacancies' 0.5 eV; those tests had no host whose gap r²SCAN closes."}, "caution": "Some of these results are doubtful; see the notes after them.", "structure": {"cell": {"a": 7.987, "b": 13.836, "c": 7.992, "beta": 109.48}, "sites": [["Hg", "4a", 0, 0.0832, 0], ["Hg", "4a", 0.0005, 0.25, 0.5005], ["Cd", "4a", -0.0003, 0.4166, 0.9997], ["Te", "4a", 0.3745, 0.4165, 0.1249], ["Te", "4a", 0.3755, 0.0829, 0.1256], ["Te", "4a", 0.3757, 0.2498, 0.6253]], "relaxed_in": "r²SCAN+rVV10", "starting_structure": "a calculated one from the Alexandria database"}, "values": {"host_band_gap_eV": 0.48, "stable_charges": [2, 0, -2], "further_charges_may_be_stable": true, "transition_levels": [{"charges": "+2/0", "above_valence_band_eV": 0.02, "below_conduction_band_eV": 0.45}, {"charges": "0/-2", "above_valence_band_eV": 0.25, "below_conduction_band_eV": 0.23}]}, "ground_state": {"method": "r²SCAN+rVV10", "program": "our DFT code", "energy_above_hull_meV_per_atom": 4, "magnetic_order": "none"}, "notes_on_the_results": {"notes": ["Charges from +2 to −2 were calculated, in a supercell of 48 atoms whose images lie 12.2 Å apart. There, at one mean-value k-point, away from Γ, VASP relaxed 30 defect structures with PBEsol, and then, with r²SCAN+rVV10, the best at each charge that the defect held. A relaxation stops, often at its first step in the second functional, once it is predicted to gain under 4 meV more in the first or 8 meV in the second, and that gain is counted. One that runs out of steps may have up to 50 meV left. The size correction (after Kumagai and Oba) uses a static permittivity taken as 16.3 to 16.9 by axis. In our DFT code's perturbation theory with r²SCAN a polar vibration is too near zero in frequency to fix the permittivity, and that vibration is taken as real and very soft. That functional gives this crystal a direct gap of only 0.09 eV, so the permittivity is a rough one, from a coarse k-mesh that avoids the points of high symmetry. Of two sites it is on the one that is lowest at a charge of −2, by 0.01 eV in PBEsol. Its other charges were started only there, and on another site its levels may differ.", "VASP then ran HSE06 on three of the defect's structures and on the perfect cell, with the atoms held. Those are the states that were stable in r²SCAN or might become so, and the hybrid hasn't tested any other charge. The valence-band top is the perfect cell's highest level, moved by r²SCAN's step from its k-point to the true top, and the gap of 0.5 eV is HSE06's by our DFT code. Spin–orbit coupling is left out, and may narrow that gap by up to a few tenths of an eV.", "As the Fermi level rises through the gap, the defect's charge goes from +2 to 0, then −2. (+2/0) lies 0.02 eV above the valence-band top and 0.45 eV below the conduction-band bottom. It takes more than one electron at once, and there the charge +1 lies at most 0.02 eV higher (which is what a free hole adds to the charge of 0), so the size of any negative U isn't known. (0/−2) lies 0.25 eV above the valence-band top and 0.23 eV below the conduction-band bottom. It takes more than one electron at once (negative U), and there the charge −1 lies 0.18 eV higher by a hydrogen-like estimate.", "Counting from the valence-band top, the study from r²SCAN+rVV10's energies, in the same gap, has (0/−2) at 0.12 eV.", "At a charge of −2, its 4 nearest Te (at first 2.83 Å away) move about 0.35 Å inwards. At a charge of 0, one Te atom nearby moves 1.0 Å towards the site, and then has 1 Te at 2.84 Å, 1 Hg at 2.85 Å and 1 Cd at 2.87 Å, while one other Te atom moves 0.8 Å towards the site. At a charge of +2, one Te atom nearby moves 3.4 Å, into the empty site, and then has 3 Te at 2.91 to 2.96 Å.", "At a charge of 0 or above, the vacancy's holes can bond the anions around it in many ways. So further starting structures brought those anions together, or moved one towards the empty site. The most promising new structures, if any, were also relaxed in r²SCAN+rVV10, and count where it finds them clearly lower. A still lower one isn't ruled out. That near the valence-band top, and at so high a charge, (+2/0) may not lie in the gap at all, given the error of the correction for the cell's size. That near the conduction-band bottom, and at so high a charge, (0/−2) may not lie in the gap at all, given the error of the correction for the cell's size.", "At a charge of +2 it has in effect become Te on Hg's site beside a vacancy of Te. No barrier to that change was calculated, so a plain vacancy may persist, with other levels. Only the nearest neighbours are listed, so longer bonds may be left out.", "In r²SCAN+rVV10 the crystal's bands meet or nearly do, so its step to the valence-band top is rough.", "The remaining notes are on the crystal's structure and ground state.", "In r²SCAN+rVV10, a gap as narrow as this crystal's is often half the real one, or less."]}, "run_times": {"this_property": ["Our DFT code, r²SCAN single point (12 atoms, 3×3×3 k-mesh): 18 s on 4 vCPUs (AMD EPYC).", "Our DFT code, r²SCAN single point (12 atoms, 240 k-points): 31 s on 16 vCPUs (AMD EPYC).", "Our DFT code, r²SCAN single point with band energies, 3 runs (12 atoms, 5×5×5 k-mesh): from 20 s (bands at 5 k-points) to 43 s (bands at 193 k-points) on 16 vCPUs (AMD EPYC), summing to 84 s.", "Our DFT code, r²SCAN single point with band energies (12 atoms, 60 k-points, bands at 4 k-points): 46 s on 4 vCPUs (Intel Xeon Platinum 8259CL).", "Our DFT code, HSE06 single point (12 atoms, 36 k-points): 99 s on 32 vCPUs (AMD EPYC).", "Our DFT code, HSE06 single point with band energies (12 atoms, 36 k-points, bands at 5 k-points): 2.4 min on 32 vCPUs (Intel Xeon).", "Our DFT code, r²SCAN DFPT permittivity and Born charges with their ground state (12 atoms, 3×3×3 k-mesh): 9.7 min on 16 vCPUs (Intel Xeon).", "Our DFT code, r²SCAN DFPT Γ-point phonons with their ground state (12 atoms, 3×3×3 k-mesh): 31 min on 16 vCPUs (AMD EPYC).", "pydefect, finite-size charge corrections, 21 runs: 2 to 3 s each on 4 vCPUs (AMD EPYC), summing to 49 s.", "Its runs, timed or not, include those on the perfect crystal, and the semilocal search for the defect's structures."]}}